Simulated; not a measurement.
{"formula": "Y2CoZnC", "space_group": "P4/mmm", "property": "magnetic ordering temperature, exchange couplings and magnons", "method": {"name": "r²SCAN linear response, with a classical Monte Carlo", "program": "The DFT code and UppASD 6.0.2"}, "notes": ["The spins are turned slightly, with all the electrons free to relax, and the energy is mapped on E = −Σ J e·e over pairs of unit vectors, so a positive J favours parallel spins.", "The Curie–Weiss temperature is much rougher than an ordering temperature, and can have the wrong sign where couplings compete.", "A coupling's neighbours are the number of such pairs that an atom of its first site has, on average.", "The remaining notes are on the crystal's structure and ground state.", "r²SCAN puts the magnetic metals Cr, Fe and Co too low in energy beside many of their compounds, so one that has been made can seem unstable, most of all where that element is among its competing phases.", "r²SCAN can give a metal moments that are too large, or that the real one lacks, and can choose the wrong order."], "caution": "Some of these results are doubtful; see the notes after them.", "structure": {"cell": {"a": 4.986, "c": 3.63}, "sites": [["Y", "2e", 0, 0.5, 0.5], ["Co", "1a", 0, 0, 0], ["Zn", "1c", 0.5, 0.5, 0], ["C", "1b", 0, 0, 0.5]], "relaxed_in": "r²SCAN", "starting_structure": "a calculated one from the Open Quantum Materials Database"}, "values": {"neel_temperature_K": 209, "mean_field_temperature_K": 470, "curie_weiss_temperature_K": -309, "model_keeps_the_order": true, "magnon_bandwidth_meV": 462, "mean_spins_with_what_they_induce_μB": {"Co": 0.89}, "chief_couplings": [{"pair": "Co–Co", "distance_Å": 3.63, "neighbours": 2, "spins": "opposed", "J_meV": -46.6}, {"pair": "Co–Co", "distance_Å": 4.99, "neighbours": 4, "spins": "parallel", "J_meV": 8.2}, {"pair": "Co–Co", "distance_Å": 6.17, "neighbours": 8, "spins": "opposed", "J_meV": 0.8}, {"pair": "Co–Co", "distance_Å": 7.05, "neighbours": 4, "spins": "parallel", "J_meV": -11.8}, {"pair": "Co–Co", "distance_Å": 7.26, "neighbours": 2, "spins": "parallel", "J_meV": 4.1}, {"pair": "Co–Co", "distance_Å": 7.93, "neighbours": 8, "spins": "opposed", "J_meV": -3.6}]}, "ground_state": {"method": "r²SCAN", "program": "dft", "energy_above_hull_meV_per_atom": 3, "magnetic_order": "antiferromagnetic"}, "notes_on_the_results": {"notes": ["The state that began with all its spins parallel has lost its moments, and lies 50 meV per spin above this order in r²SCAN, which is far less than parallel spins do in the model. So its spins don't follow the model, and none of these values can be relied on.", "In this calculation it is a metal.", "All of one atom's couplings add up to: Co +122 meV. In such a sum each counts as positive where it favours this order. The model fades them out between 12 and 24 Å, and each sum is of the faded ones, though the chief couplings are given whole. In the model, parallel spins lie 101 meV per spin above this order, with the structure held.", "In the model this order is stable against every small turn, so no spiral, canting or other order lies lower.", "Moments this small change their size as they turn, which the model leaves out, so the temperatures may be wrong by a factor of two or more. Couplings that oppose this order cancel 40% of those that favour it. The Monte Carlo's figure is sensitive to errors in that share.", "The magnons are from linear spin-wave theory without anisotropy, and long waves travel at 140 km/s in the fastest direction and 48 in the slowest. But the long waves depend too much on distant couplings for that to be given as a value. The higher magnons would be broadened by the electrons' spin flips. The model holds these small moments at a fixed size, so its magnons may be far off.", "The response is on a k-mesh of 500 points, with a smearing of 0.1 eV.", "A metal's distant couplings converge slowly. In our test on 142 metals of up to 16 atoms, by the force theorem, a k-mesh 1.5 times as fine, with the couplings faded out by 36 Å, changed the mean-field temperature by a median 1%. It changed those stiffnesses and magnon speeds that we would give as values by a median 3%, and one in ten by over 14%, and it reversed the order's stability against small turns in 9 of the metals."]}, "run_times": {"this_property": ["r²SCAN single point (10 atoms, 96 k-points, spin-polarised, light settings): 11 s on 4 vCPUs (AMD EPYC).", "r²SCAN single point with exchange couplings (10 atoms, 500 k-points, spin-polarised): 5.4 min on 8 vCPUs (Intel Xeon).", "UppASD, classical Heisenberg Monte Carlo temperature scan with the model's ground state and spin waves (2 spins and 640 couplings per cell, supercells of some thousands of spins): 5.2 min on 2 vCPUs (AMD EPYC).", "Together these used 54 vCPU-minutes."]}}